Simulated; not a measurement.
{"formula": "Na2GaPuBr6", "space_group": "R3", "property": "magnetic ordering temperature, exchange couplings and magnons", "method": {"name": "r²SCAN+U (U = 1 eV on Pu) fit to collinear orders' energies, with a classical Monte Carlo", "program": "The DFT code and UppASD 6.0.2", "known_error": "Our tests had too few crystals with such spins to give its error."}, "notes": ["These values belong to the calculated collinear order, which may well not be the real one, and another order would have others.", "The couplings are from the energies of collinear orders, with the relaxed crystal held. 10 runs were made, in cells of up to 40 atoms. The k-meshes have 12 to 25 points. The order's distortion, which is averaged out of the structure, is left out of these runs too. It lowers the calculated order, so the model can understate that order's stability and its ordering temperature.", "The Curie–Weiss temperature is much rougher than an ordering temperature, and can have the wrong sign where couplings compete.", "With the same couplings, quantum spins S would have mean-field and Curie–Weiss temperatures (S + 1)/S times as large as these classical ones.", "With a U the couplings and magnons may still be too strong. Classical spins order too low, which can hide that in the temperature.", "The remaining notes are on the crystal's structure and ground state.", "r²SCAN+U can choose the wrong magnetic order, or give one to a crystal that really has none."], "caution": "Some of these results are doubtful; see the notes after them.", "structure": {"cell": {"a": 7.47, "c": 20.446}, "sites": [["Na", "3a", 0, 0, 0], ["Na", "3a", 0, 0, 0.4898], ["Ga", "3a", 0, 0, 0.1943], ["Pu", "3a", 0, 0, 0.6831], ["Br", "9b", 0.0214, 0.7115, 0.5925], ["Br", "9b", 0.0181, 0.3395, 0.7558]], "relaxed_in": "r²SCAN+U (U = 1 eV on Pu)", "starting_structure": "a calculated one from the Alexandria database"}, "values": {"curie_temperature_K": null}, "ground_state": {"method": "r²SCAN+U", "program": "dft", "energy_above_hull_meV_per_atom": 51, "magnetic_order": "ferromagnetic", "kind_of_order_is_decided_in_this_method": false}, "notes_on_the_results": {"notes": ["The fit is too poor for any of the figures below to be given as a value. Such a misfit comes from couplings of more than two spins, from orbitals that are filled differently in different orders, or from longer couplings than could be fitted.", "They are fitted to E = −Σ J e·e over pairs of unit vectors, so a positive J favours parallel spins. There are 2 couplings, out to 8.1 Å, which take in those of longer bonds. Of the couplings, 1 is too small to tell from none, and taken as none. The fit misses the energies by 0.03 meV per spin, where those energies span 0.10 meV per spin. The spins are Pu 5.0 μB, by the orders' net moments. Spin–orbit coupling is left out, and the functional describes the f moments of Pu badly, so what follows may be far from the truth.", "The chief couplings in meV, each with the first atom's number of such neighbours: Pu–Pu +0.02 (6 at 7.47 Å).", "All of one atom's couplings add up to: Pu +0.09 meV.", "In the model this order is stable against every small turn, so no spiral, canting or other order lies lower.", "In a classical Monte Carlo (UppASD) it orders at 0.17 K, against 0.36 K in mean field. In one direction its order has next to no stiffness, since its layers or chains are hardly coupled or since couplings cancel, and a lone layer or chain of such spins never quite orders. So the Monte Carlo's figure is only an estimate: the temperature at which the order spreads across the finite sample that was simulated, or across one of its layers. Whether and where the real crystal orders would depend on its anisotropy and on quantum fluctuations, which are left out. The Curie–Weiss temperature is +0.36 K for these classical spins.", "Magnons, by UppASD's linear spin-wave theory without anisotropy: their band is 0.06 meV wide, and some spins twist almost freely, at least in one direction, so no stiffness is given for the long waves.", "The remaining notes are on the crystal's structure and ground state.", "The ground state's moments on plutonium are the spins alone, without the orbital moments that spin–orbit coupling brings. The real moments on plutonium, and their order, may be quite different, or they may vanish.", "The magnetic order is undecided, since the lowest states are too close to rank with confidence. The spins lie 7.5 Å or more apart and hardly couple, so they would be paramagnetic at all but the lowest temperatures.", "The gap depends on the order: in r²SCAN+U and on the same k-points, another state, with opposed spins and no net moment, has a gap that is 0.10 eV wider.", "An order of the f orbitals shifts atoms by up to 0.03 Å, which is averaged out in the structure that is given."]}, "run_times": {"this_property": ["r²SCAN+U single point, 10 runs (spin-polarised): from 43 s (20 atoms, 18 k-points) to 4.2 min (40 atoms, 12 k-points) on 16 vCPUs (Intel Xeon), summing to 18 min.", "UppASD, classical Heisenberg Monte Carlo temperature scan with the model's ground state and spin waves (1 spin and 3 couplings per cell, supercells of some thousands of spins): 19 s on 16 vCPUs (AMD EPYC).", "Together these used 4.8 vCPU-hours."]}}